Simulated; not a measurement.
{"formula": "MgMn2O4", "space_group": "Cm", "property": "surface energy and band edges", "of": {"face": "(1 1 -1)", "terminations": ["half a plane of Mg, with Mn2O4 at 1.16 Å beneath it as cut", "half a plane of Mg, with 2 O at 0.76 Å beneath it as cut"]}, "method": {"name": "r²SCAN+U (U = 1.7 eV on Mn) on a slab, with HSE06 for the band edges that are marked so", "program": "dft", "known_error": "Magnets with a gap are untested, and on ten faces of other crystals ionisation energies were on average 0.8 eV too low in r²SCAN and 0.4 eV off in HSE06, and up to 1.7 and 1.1 too low. No slab in those tests had a U."}, "notes": ["The slab was started in the crystal's magnetic order, and no other was tried at the face.", "The band edges are the crystal's own, and leave out the face's states in the gap, which either side may hold.", "The moments are sizes, for each element's outermost atoms, however deep those lie. Each is within a sphere whose radius is about 0.4 of its atom's shortest bond, so a change in that bond at the face changes the value by that alone.", "The cut leaves half of one plane on each side, and a face that ends in a whole plane can have very different values.", "The cut breaks 8.5 Mg–O (1.96 to 2.08 Å) and 8.5 Mn–O (1.93 to 2.19 Å) bonds per nm², for the two new faces together.", "The slab's two sides differ, so its energy and stress are their means, and any pair of numbers is in the order of the terminations.", "The slab is bare and stoichiometric. A learned potential (PET-OMat) chose its cut and starting positions, from which r²SCAN+U relaxed it, with its middle held. A reconstruction may have been missed.", "The remaining notes are on the crystal's structure and ground state.", "In our tests on oxides, the gap in r²SCAN with a U missed measured ones by 0.5 eV on average, and was about as often too wide as too narrow.", "r²SCAN+U can choose the wrong magnetic order, or give one to a crystal that really has none."], "caution": "Some of these results are doubtful; see the notes after them.", "structure": {"cell": {"a": 10.19, "b": 6.014, "c": 6.002, "beta": 125.16}, "sites": [["Mg", "2a", 0, 0, 0], ["Mg", "2a", 0.3756, 0, 0.6034], ["Mn", "2a", -0.0001, 0, 0.5021], ["Mn", "2a", 0.6223, 0, 0.3965], ["Mn", "4b", 0.2491, 0.2497, 0.0013], ["O", "2a", 0.2278, 0, 0.714], ["O", "2a", 0.2447, 0, 0.2005], ["O", "2a", 0.7564, 0, 0.8075], ["O", "2a", 0.773, 0, 0.2867], ["O", "4b", 0.0136, 0.2249, 0.7494], ["O", "4b", 0.4838, 0.2796, 0.2508]], "relaxed_in": "r²SCAN+U (U = 1.7 eV on Mn)", "starting_structure": "a calculated one from the Alexandria database", "slab": {"atoms": 140, "thickness_A": 21.2, "surface_cell": {"a": 5.98, "b": 11.83, "gamma": 91.1}}}, "values": {"mean_surface_energy_J_per_m2": 1.0, "ionisation_energy_eV": [4.69, 4.62], "electron_affinity_eV": [3.9, 3.83], "ionisation_energy_hse06_eV": [5.52, 5.33], "electron_affinity_hse06_eV": [3.48, 3.29], "empty_surface_states_below_conduction_bottom_eV": 0.34, "mean_tensile_surface_stress_averaged_over_directions_N_per_m": 2.6, "outer_atoms_move_out_from_slab_middle_A": [{"Mg": -0.91}, {"Mg": -1.13}], "moment_within_spheres_of_topmost_atoms_μB": [{"Mn": 3.34}, {"Mn": 3.35}], "their_moment_within_spheres_in_the_crystal_μB": [{"Mn": {"least": 2.71, "greatest": 3.39}}, {"Mn": 3.39}]}, "ground_state": {"method": "r²SCAN+U", "program": "dft", "energy_above_hull_meV_per_atom": 18, "magnetic_order": "antiferromagnetic"}, "notes_on_the_results": {"notes": ["Relaxing forms new Mg–O bonds of 2.01 Å in place of severed ones.", "It moves Mn atoms by up to 1.8 Å, so the values are of a face that has rearranged, and may no longer end as it was cut.", "In HSE06 the crystal and the slab may have their open shells in different states, so its band edges are less sure.", "In the slab's middle, the orbitals that have a U started from the crystal's own filling. Near its faces they went on from a thinner slab's, which had started from that too. The free atoms were slightly shaken. Some or all of the outer Mn ions ended in another filling than the crystal's. The outer ions' other fillings weren't searched, and one may lie lower.", "Another cut of this face, which the learned potential puts about as low or lower, wasn't calculated to the end or failed a check.", "The remaining notes are on the crystal's structure and ground state.", "The crystal lies 18 meV per atom above another structure of this formula, a measured one (COD 1528844) in space group I4_1/amd."]}, "run_times": {"this_property": ["The learned potential PET-OMat, first guess at the structure, which DFT may not use (28 atoms): 10 s on 4 vCPUs (Intel Xeon).", "The learned potential PET-OMat, screening and relaxations of candidate slabs, 4 runs: from 2.5 min (at most 96 atoms, 1 face) to 5.3 min (at most 200 atoms, 6 faces) on 16 vCPUs (AMD EPYC), summing to 16 min.", "r²SCAN+U single point, 30 runs (spin-polarised): from 26 s (28 atoms, 120 k-points) to 26 min (84 atoms, 60 k-points, cell with vacuum) on 16 vCPUs, summing to 3.5 h.", "r²SCAN+U single point, 10 runs (140 atoms, spin-polarised, cell with vacuum): from 11 min (60 k-points) to 38 min (50 k-points) on 32 vCPUs, summing to 3.9 h.", "r²SCAN+U relaxation in a fixed cell, 19 runs (spin-polarised): from 1.8 min (28 atoms, 105 k-points, 7 steps) to 22 min (140 atoms, 12 k-points, cell with vacuum, 7 steps) on 16 vCPUs, summing to 2.6 h.", "r²SCAN+U relaxation in a fixed cell, 3 runs (140 atoms, spin-polarised, cell with vacuum): from 22 min (18 k-points, 13 steps) to 34 min (28 k-points, 8 steps) on 32 vCPUs (Intel Xeon), summing to 87 min.", "HSE06 single point with band energies (28 atoms, 24 k-points, bands at 1 k-point, spin-polarised): 64 s on 16 vCPUs (AMD EPYC).", "r²SCAN+U single point with band energies (28 atoms, 24 k-points, bands at 1 k-point, spin-polarised): 40 s on 4 vCPUs (Intel Xeon).", "r²SCAN+U single point with band energies, 5 runs (spin-polarised): from 24 s (28 atoms, 64 k-points, bands at 1 k-point) to 35 min (140 atoms, 15 k-points, bands at 22 k-points, cell with vacuum) on 16 vCPUs, summing to 89 min.", "r²SCAN+U single point with band energies, 2 runs (140 atoms, spin-polarised, cell with vacuum): 17 min (45 k-points, bands at 17 k-points) and 31 min (60 k-points, bands at 22 k-points) on 32 vCPUs (Intel Xeon).", "HSE06 single point, unfinished, 2 runs (84 atoms, 8 k-points, spin-polarised, cell with vacuum): 13 h each on 32 vCPUs (Intel Xeon).", "HSE06 single point, 4 runs (84 atoms, 6 k-points, spin-polarised, cell with vacuum): 64 min to 3.0 h each on 32 vCPUs, summing to 8.9 h.", "Together these used 1407 vCPU-hours.", "These runs were for 7 cuts of its faces together."]}}